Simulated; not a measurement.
{"formula": "Ba2Al4Ge3Si", "space_group": "P-4m2", "property": "electric field gradients and quadrupole couplings", "method": {"name": "r²SCAN", "program": "dft", "known_error": "In our tests on 74 crystals, 83 quadrupole couplings of various elements lay typically 10% from the measured ones, and within 25% four times in five, though small ones can be far off."}, "notes": ["The gradients are for atoms at rest. Vzz is the tensor's principal value of largest size. A coupling is the size of eQVzz/h, for the isotope's tabulated quadrupole moment Q (Stone, IAEA, INDC(NDS)-0833, 2021). A site's number counts its element's sites in the structure's order."], "caution": "Some of these results are doubtful; see the notes after them.", "structure": {"cell": {"a": 4.76, "c": 10.072}, "sites": [["Ba", "2g", 0, 0.5, 0.2591], ["Al", "1a", 0, 0, 0], ["Al", "1b", 0.5, 0.5, 0], ["Al", "2g", 0, 0.5, 0.6109], ["Ge", "1c", 0.5, 0.5, 0.5], ["Ge", "2g", 0, 0.5, 0.876], ["Si", "1d", 0, 0, 0.5]], "relaxed_in": "r²SCAN", "starting_structure": "a calculated one from the Alexandria database"}, "values": {"sites": {"Ba": {"Vzz_1e21_V_per_m2": 0.19, "asymmetry": 0.62, "isotope": "137Ba", "quadrupole_coupling_size_MHz": 1.09, "highest_NQR_line_MHz": 0.577}, "Al1": {"Vzz_1e21_V_per_m2": -1.27, "asymmetry": 0.0, "Vzz_axis": "along c", "isotope": "27Al", "quadrupole_coupling_size_MHz": 4.51, "highest_NQR_line_MHz": 1.35}, "Al2": {"Vzz_1e21_V_per_m2": -1.29, "asymmetry": 0.0, "Vzz_axis": "along c", "isotope": "27Al", "quadrupole_coupling_size_MHz": 4.56, "highest_NQR_line_MHz": 1.37}, "Al3": {"Vzz_1e21_V_per_m2": 0.48, "asymmetry": 0.85, "Vzz_axis": "along c (towards a neighbouring Ge)", "isotope": "27Al", "quadrupole_coupling_size_MHz": 1.69, "highest_NQR_line_MHz": 0.459}, "Ge1": {"Vzz_1e21_V_per_m2": -9.25, "asymmetry": 0.0, "isotope": "73Ge", "quadrupole_coupling_size_MHz": 43.8, "highest_NQR_line_MHz": 7.31}, "Ge2": {"Vzz_1e21_V_per_m2": -1.4, "asymmetry": 0.03, "isotope": "73Ge", "quadrupole_coupling_size_MHz": 6.63, "highest_NQR_line_MHz": 1.1}, "Si": {"Vzz_1e21_V_per_m2": -3.42, "asymmetry": 0.0}}}, "ground_state": {"method": "r²SCAN", "program": "dft", "energy_above_hull_meV_per_atom": 129, "magnetic_order": "none"}, "notes_on_the_results": {"notes": ["By Löwdin's projections, Al1's p orbital along the axis of Vzz holds 0.69 electrons, and the two across it 0.58 each on average; Al2's p orbital along the axis of Vzz holds 0.69 electrons, and the two across it 0.58 each on average; Al3's p orbital along the axis of Vzz holds 0.64 electrons, and the two across it 0.67 each on average. These counts move charge from anions to cations, so they compare only between sites with like neighbours, and to about 0.03 electron. In our tests an imbalance of under 0.2 electron followed the gradient poorly.", "At Ba, Ge1, Ge2 and Si, a coarser mesh of k-points may change the gradient by up to a quarter, or by 0.04 × 10²¹ V/m² where it is small.", "Where the asymmetry is near 1, Vzz's sign and axis say little."]}, "run_times": {"this_property": ["r²SCAN single point with electric field gradients (10 atoms, 1,728 k-points): 18 s on 16 vCPUs (Intel Xeon).", "r²SCAN single point with electric field gradients (10 atoms, 800 k-points): 19 s on 4 vCPUs (AMD EPYC).", "r²SCAN single point (10 atoms, 384 k-points): 60 s on 4 vCPUs (Intel Xeon).", "Together these used 10 vCPU-minutes."]}}